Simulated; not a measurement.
{"formula": "Cs2Np2(PO4)F7", "space_group": "P2_1/c", "property": "magnetic ground state among collinear orders", "method": {"name": "r²SCAN+U (U = 1 eV on Np)", "program": "dft", "known_error": "Our tests don't give its error for the magnetic order of a compound of Np or Pu, and it can choose the wrong order, or give one to a crystal that really has none."}, "notes": ["The moments are spins alone, and a site's is that within a sphere whose radius is about 0.4 of its atom's shortest bond.", "A label such as Np1 counts that element's sites, in the structure's order.", "The values with spin–orbit coupling rest on a further run, with no atom moved and the spins started along c. All the others leave it out. A small change in an actinide's spin doesn't show that the coupling matters little.", "The moments on neptunium are the spins alone, without the orbital moment, which opposes the spin and is usually as large or larger. The real moments on neptunium, and their order, may be quite different, or they may vanish."], "caution": "Some of these results are doubtful; see the notes after them.", "values": {"magnetic_order": "ferromagnetic", "kind_of_order_is_decided_in_this_method": false, "net_moment_μB_per_formula_unit": 6.0, "magnetisation_T": 0.27, "site_moments_μB": {"Np1": 2.56, "Np2": 2.63}, "with_spin_orbit": {"sizes_of_spin_moments_μB": {"Np": 2.46}, "net_spin_moment_μB_per_formula_unit": 5.74}, "without_it_on_the_same_k_points": {"sizes_of_spin_moments_μB": {"Np": 2.59}, "net_spin_moment_μB_per_formula_unit": 6.0}, "list_of_orders": [{"order": "spins opposed in all of the Np2–Np2 pairs at 3.93 Å, all of the Np1–Np1 pairs at 3.94 Å and all of the Np1–Np2 pairs at 4.60 Å", "energy_meV_per_magnetic_atom": -0.1}, {"order": "parallel spins", "energy_meV_per_magnetic_atom": 0}, {"order": "spins opposed in half of the Np2–Np2 pairs at 3.93 Å, half of the Np1–Np1 pairs at 3.94 Å and half of the Np1–Np2 pairs at 4.60 Å", "energy_meV_per_magnetic_atom": 0.0}]}, "structure": {"cell": {"a": 8.894, "b": 16.352, "c": 7.825, "beta": 112.15}, "sites": [["Cs", "4e", 0.0283, 0.1687, 0.4102], ["Cs", "4e", 0.3528, 0.0066, 0.7385], ["Np", "4e", 0.1463, 0.5797, 0.6714], ["Np", "4e", 0.456, 0.7402, 0.9911], ["P", "4e", 0.2734, 0.1267, 0.1218], ["O", "4e", 0.0953, 0.1464, 1.002], ["O", "4e", 0.2933, 0.0346, 0.1659], ["O", "4e", 0.3262, 0.1728, 0.3075], ["O", "4e", 0.3808, 0.1511, 0.015], ["F", "4e", 0.0493, 0.5263, 0.3749], ["F", "4e", 0.0988, 0.5496, 0.9146], ["F", "4e", 0.1729, 0.7049, 0.8159], ["F", "4e", 0.2849, 0.6491, 0.5209], ["F", "4e", 0.3467, 0.6944, 0.1993], ["F", "4e", 0.3943, 0.6005, 0.9111], ["F", "4e", 0.4303, 0.1952, 0.7018]], "relaxed_in": "r²SCAN+U (U = 1 eV on Np)", "starting_structure": "a calculated one from the Materials Project"}, "ground_state": {"method": "r²SCAN+U", "program": "dft", "energy_above_hull_meV_per_atom": 0}, "notes_on_the_results": {"notes": ["By their coarse meshes of k-points, the list's energies can be several meV off.", "The lowest orders that were compared lie within 1 meV per magnetic atom of each other, so in this method the crystal would order only below about 10 K, if at all, unless other pairs of spins couple more strongly.", "The magnetic order is undecided, since the lowest states are too close to rank with confidence. One of them has opposed spins and no net moment, and the values are for another. The pairs that F bridges at over 140° are Np–F–Np at 4.60 Å (153°).", "No state is clearly lower than this one, of those found from 51 collinear starts. The list's distances and energies, per Np, are from rougher runs with fewer k-points, on the structure relaxed from parallel spins. With the full k-points, and relaxed only where that promised a gain, the best other state lies 0.1 meV per Np lower. That is so slight that parallel spins are shown by convention. The gap depends on the order: in r²SCAN+U and on the same k-points, another state, with opposed spins and no net moment, has a gap that is 0.14 eV wider. The list leaves out further states, from 0.0 up.", "The electrons with a U may settle in several states, and this is the lowest that a search found in this cell."]}}